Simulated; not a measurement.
{"title": "A matched pair for the selective deposition of Mo: MoCl₅, with BuSH as the inhibitor, on Mo(110) and on chlorinated Si₃N₄", "precursor": "MoCl₅ [molybdenum pentachloride]", "inhibitor": "BuSH [butanethiol]", "co-reactant": "H₂ [hydrogen]", "series": ["Selective deposition: MoCl₅ [molybdenum pentachloride], after BuSH [butanethiol], on two surfaces. The first is bare Mo(110), and the second is each member in turn"], "method": "Plane-wave PAW DFT, on periodic slabs. Learned potentials quenched any glass and proposed the poses and paths, and r²SCAN+rVV10 refined the lowest, so it gives the structures, bond lengths and charges. The other functionals' energies are single points on those structures, with hybrids only where the slab has a gap. A lower pose or path may exist, and only a few sorts of first reaction were searched. On a layer those were up to three sorts at what is left of the surface, and one attack on the inhibitor.", "known_errors": "Such calculations failed our test of whether they predict a measured selectivity. A kinetic rule, which we fixed beforehand, turned their energies into a call of growth on one surface, on the other, or with no selectivity. It was right for 22 of 50 published cases (44%), where always saying “no selectivity” is right for 25. Of the 25 selective cases it got 6 and had 3 backwards, and it called 9 of the other 25 selective. Where all the functionals agreed it was right for 19 of 38. On 24 further cases it got 11, as does that same guess. This tests the slabs, the energies and that rule together, and says nothing of any one energy's accuracy. The simpler comparisons of rates that are given here weren't tested themselves, and neither they nor the methods' agreement should be read as a forecast of whether or where a film grows. Each surface is one small, ideal patch, which is taken to stay as it is. A rate is that of the most reactive site that was found, however scarce, so a face with few such sites can seem as reactive as one with many. Steps, grain boundaries, dirt, later reactions, the precursor's decomposition in the gas and the growth of nuclei are left out, so a ratio of first steps' rates isn't a film's selectivity. This method's transition states missed our check against measurements: r²SCAN+rVV10 put 18 of 19, mostly of small molecules on silicon and metals, lower against the gas than experiments do, and was off by 0.38 eV on average (76% of their mean size, or 3.7 decades in a rate at 250 °C), and rev-vdW-DF2 by 0.30 eV (59%). A second check judged r²SCAN+rVV10's mean errors by pass marks that we fixed beforehand. Its measurements are mostly of small molecules, and its desorptions mostly of weakly bound ones, near 200 K. The 55 free-energy barriers to desorption from metals were 22% off, mostly too high, which passes, but is no better than guessing one value for all (rev-vdW-DF2 was 30% off, mostly too low, and misses). Without Au and Ag r²SCAN+rVV10's error is 32%, which would miss. The 31 on bare oxides and graphite were 18% off, which passes (rev-vdW-DF2 was 29% off, and misses). The 20 prefactors of desorption were 1.5 decades off, mostly too high, which only just passes, but is no better than guessing one value for all. The 16 free-energy barriers to a first reaction on metals were 26% off, mostly too low, which misses (rev-vdW-DF2 was 26% off, mostly too low, and misses). The 14 free-energy barriers to a layer's decomposition on metals were 51% off, mostly too high, which misses, and is no better than guessing one value for all (rev-vdW-DF2 was 50% off, and misses). The worst was four times too high, in a perfect layer that left its fragments no free site, and 3 more layers gave no value. The 10 chances that a precursor reacts at a collision were 4.2 decades off, too high in 8, which misses, and is no better than guessing one value for all (rev-vdW-DF2 was 4.0 decades off, too high in 8, and misses). About half of those references are our estimates from the dose that saturates a face, whereas the calculation is for its best site. The 12 chances that H₂ or CH₄ reacts at a collision with a metal were 1.6 decades off, too high in 12, which passes (rev-vdW-DF2 was 1.0 decades off, too high in 10, and passes). The 43 full layers' densities were 27% off, which misses. On metals the outcome was right for 42 of 43 molecules that react on heating, and 18 of 27 that leave whole, which misses. Another 5 of its slowest cases hadn't ended. No rate was checked for a precursor of Mo, Ru or Hf, on a native oxide, or for any precursor on a layer.", "definitions": "Energies are electronic ones, in eV, with no zero-point term. A binding energy, a top and a reaction energy count from the surface and the molecule apart, and are negative where they lie lower. A reaction's top is its highest saddle, or what stands in for one, and its products may lie higher still. Its barrier is that top above the whole molecule's bound state, as it's given. No barrier was searched between that state and the gas or a path's start, so the desorption barrier is taken as the binding's size. A reaction's values are those of the site where its path was followed, and its product may lie lower at another. A table of the fastest reaction's rates takes each method's own fastest at each temperature. But on a layer each reaction's way in from the gas was followed too, and gives the top where it's the harder step. A layer's loss counts from the intact layer, with any co-reactant apart. It's that of one of the better-held molecules, so a weaker one may go sooner, and the last ones later. A method that has no value for it is given r²SCAN+rVV10's in the fates. Those and the uptakes are a freshly dosed layer's, before any co-reactant. A star marks what is bound to the surface, and ·H a molecule or ligand that has taken up a hydrogen.", "rates": {"about": "Rates are by transition-state theory, from each named method's energies on r²SCAN+rVV10's structures, with a value for each temperature. The spread is the range of the methods' logarithms. rev-vdW-DF2 and optB88-vdW are close kin, so their agreement shows little. Gases are ideal, with their translation, rigid rotation, symmetry number and spin. Calculated vibrations are r²SCAN+rVV10's harmonic ones, of the whole molecule and of the surface's light atoms that it engages. A small imaginary one counts as real, and any under 50 cm⁻¹ is raised to that. Vibrations from the clean face are r²SCAN+rVV10's harmonic ones for the same sort of state without the inhibitor, so they leave out any entropy that crowding takes. Estimated vibrations come from a rule of ours, which turns a gas's rigid motions into soft vibrations and is fitted to calculated ones, so their prefactors are only typical ones. On 919 calculated states, most of them outside that fit, it misses the free energy's thermal part by 12% on average (about 13-fold in a rate at 280 °C), and by far more with bulky ligands, so it's shifted to match a like calculated state where there is one. Every site is taken to cover 0.2 nm², to match the calculated one, to ignore its neighbours and to trap each molecule that strikes it while it's empty. Desorption follows from that by detailed balance. “At once” marks a constant over kT/h, about 10¹³ s⁻¹, where this theory fails and no spread is given. A reaction's rate is how fast an unreacted site is converted for good, if that were its only reaction. A product can fall back until its by-product leaves, or until a further step uses it up, which is assumed to take a second. Only the time that a site spends unreacted is counted, unless a reaction's note says otherwise, so a rate can exceed that step's. A reaction with no barrier, whose product lies below the bound molecule, is taken straight from the gas, with no wait as that molecule, so its rate is an upper limit. A layer's group that leaves as a molecule counts as lost only once it's in the gas. An H atom that splits off an arriving molecule on a metal is assumed not to return. The rate includes the wait for a molecule, so it can't exceed the collisions, and methods that all reach that limit may still differ on the barrier. Tunnelling, other conformers and a weakly bound molecule's free gliding are left out, so the spread isn't the whole error. These are single steps on an ideal face, and not rates of growth.", "celsius": [250, 400, 550], "pressures_Pa": {"precursor": 10, "inhibitor": 100, "co-reactant": 100}}, "surfaces": {"Mo(110)": {"is": "bare Mo(110)", "work_function_eV": {"r²SCAN+rVV10": 4.74}}, "chlorinated Si₃N₄": {"is": "β-Si₃N₄(0001) with 6.0 Cl and 6.0 NH per nm²", "note": "The crystal's own narrow channels run straight through the slab, to its held back. Its lowest empty level lies at its back.", "slab's_band_edges_from_the_vacuum_eV": {"r²SCAN+rVV10": {"highest_filled": -6.46, "lowest_empty": -1.82}, "HSE06-D3(BJ)": {"highest_filled": -7.08, "lowest_empty": -2.04}}}}, "precursor_on_the_clean_surfaces": {"Mo(110)": {"cell": "1.12 nm², 64 atoms before the gas, 3×3 k-points and 510 eV", "doubts": ["Some of these results are doubtful; see the notes after them."], "whole_molecule": {"held_by": "4 bonds between its Mo and the face's Mo and 8 bonds between its Cl and the face's Mo", "shortest_distances_Å": {"its Mo to the face's Mo": 2.58, "its Cl to the face's Mo": 2.41}, "its_most_stretched_bond": "Mo–Cl, by 16%", "bader_charge_of_the_bound_molecule_e": -1.8, "binding_energy_eV": {"r²SCAN+rVV10": -6.78, "rev-vdW-DF2": -6.31, "optB88-vdW": -6.23, "spread": "0.55 eV (8%)"}, "vibrations": "calculated", "desorption": {"log10_prefactor_per_second_at_400_C": 17.4, "log10_rate_constant_per_second": {"r²SCAN+rVV10": [-46.6, -32.3, -23.3], "rev-vdW-DF2": [-42.0, -28.8, -20.4], "optB88-vdW": [-41.3, -28.2, -19.9], "spread": [5.3, 4.1, 3.4]}}}, "fastest_reaction_by_r²SCAN+rVV10_at_400_C": {"equation": "MoCl₅ → MoCl₄* + Cl*", "doubts": ["Some of these results are doubtful; see the notes after them."], "sort": "scission of its Mo–Cl bond", "bader_charge_of_the_gas's_atoms_at_its_end_e": -2.19, "reaction_energy_eV": {"r²SCAN+rVV10": -7.56, "rev-vdW-DF2": -6.98, "optB88-vdW": -6.85, "spread": "0.71 eV (9%)"}, "vibrations": "calculated", "notes_on_the_results": {"doubts": ["No barrier was found on the path to its product, so its rate is an upper limit."]}}, "notes_on_the_results": {"doubts": ["The search for poses also met a reacted state (MoCl₅ → MoCl₃* + Cl* + Cl*) at about -7.7 eV in r²SCAN+rVV10, below the bound molecule and every product on the surface that is given. No path to it is given, so the molecule may be held more firmly than these values and rates suggest."]}}, "chlorinated Si₃N₄": {"cell": "1.50 nm², 141 atoms before the gas, 1×1 k-points and 510 eV", "doubts": ["Some of these results are doubtful; see the notes after them."], "whole_molecule": {"held_by": "no bond or hydrogen bond, going by distances", "shortest_distances_Å": {"its Cl to the face's Cl": 3.55}, "bader_charge_of_the_bound_molecule_e": 0.0, "binding_energy_eV": {"r²SCAN+rVV10": -0.38, "rev-vdW-DF2": -0.34, "optB88-vdW": -0.5, "HSE06-D3(BJ)": -0.52, "spread": "0.18 eV (47%)"}, "vibrations": "calculated", "desorption": {"log10_rate_constant_per_second": {"r²SCAN+rVV10": ["at once", "at once", "at once"], "rev-vdW-DF2": ["at once", "at once", "at once"], "optB88-vdW": [12.9, "at once", "at once"], "HSE06-D3(BJ)": [12.6, "at once", "at once"]}}}, "fastest_reaction_by_r²SCAN+rVV10_at_400_C": {"equation": "MoCl₅ → MoCl₅, which only trades Cl with the face, and is left with no bond to it", "doubts": ["Some of these results are doubtful; see the notes after them."], "sort": "a reaction in which the face's Si–Cl bond parts", "lengths_at_its_top_Å": {"Si–Cl, parting": 2.94, "Cl–Si, forming": 2.72}, "bader_charge_of_the_gas's_atoms_at_its_end_e": -0.39, "reaction_energy_eV": {"r²SCAN+rVV10": -0.35, "rev-vdW-DF2": -0.31, "optB88-vdW": -0.47, "HSE06-D3(BJ)": -0.49, "spread": "0.18 eV (51%)"}, "vibrations": "calculated", "log10_prefactor_per_second_at_400_C": 11.8, "notes_on_the_results": {"doubts": ["Its product is a neutral MoCl₅ with no bond to the face, which could desorb. That wasn't calculated, so its rate isn't that of anything's staying, and leaves out any escape before that product falls back."]}}, "other_reactions": [{"equation": "N–H* + MoCl₅ → N–MoCl₄* + HCl", "no_result": "DFT followed it, but its top, its product or its rate was unsound, so its values are left out. As calculated it wasn't clearly faster than those that are given, though it might be."}], "notes_on_the_results": {"doubts": ["D3's coefficients for Mo switch near these structures, by a step of about 0.11 eV for each such atom, so HSE06-D3(BJ)'s values are less sure."]}}}, "inhibitor_on_the_clean_surfaces": {"Mo(110)": {"cell": "1.12 nm², 64 atoms before the gas, 3×3 k-points and 510 eV", "whole_molecule": {"held_by": "2 bonds between its S and the face's Mo", "shortest_distances_Å": {"its S to the face's Mo": 2.42}, "bader_charge_of_the_bound_molecule_e": -0.24, "binding_energy_eV": {"r²SCAN+rVV10": -2.05, "rev-vdW-DF2": -1.85, "optB88-vdW": -1.84, "spread": "0.21 eV (10%)"}, "vibrations": "calculated", "desorption": {"log10_prefactor_per_second_at_400_C": 17.8, "log10_rate_constant_per_second": {"r²SCAN+rVV10": [-0.9, 3.3, 5.9], "rev-vdW-DF2": [1.0, 4.8, 7.1], "optB88-vdW": [1.1, 4.9, 7.2], "spread": [2.0, 1.6, 1.3]}}}, "fastest_reaction_by_r²SCAN+rVV10_at_400_C": {"equation": "BuSH → C₄H₉S* + H*", "sort": "a reaction in which its S–H bond parts", "lengths_at_its_top_Å": {"S–H, parting": 1.41}, "bader_charge_of_the_gas's_atoms_at_its_end_e": -1.1, "reaction_energy_eV": {"r²SCAN+rVV10": -3.77, "rev-vdW-DF2": -3.44, "optB88-vdW": -3.4, "spread": "0.37 eV (10%)"}, "vibrations": "calculated and estimated", "log10_prefactor_per_second_at_400_C": 12.4}, "other_reactions": [{"equation": "BuSH → SBu* + H*, by S–H scission", "r²SCAN+rVV10": {"reaction_energy_eV": -3.78}}, {"equation": "BuSH → C₄H₉S* + H*, by C–H scission", "r²SCAN+rVV10": {"reaction_energy_eV": -2.39}}]}, "chlorinated Si₃N₄": {"cell": "1.50 nm², 141 atoms before the gas, 1×1 k-points and 510 eV", "whole_molecule": {"held_by": "no bond or hydrogen bond, going by distances", "shortest_distances_Å": {"its H to the face's Cl": 2.8}, "bader_charge_of_the_bound_molecule_e": 0.0, "binding_energy_eV": {"r²SCAN+rVV10": -0.37, "rev-vdW-DF2": -0.35, "optB88-vdW": -0.49, "HSE06-D3(BJ)": -0.43, "ωB97M-V": -0.42, "spread": "0.14 eV (38%)"}, "vibrations": "calculated", "desorption": {"log10_rate_constant_per_second": {"r²SCAN+rVV10": ["at once", "at once", "at once"], "rev-vdW-DF2": ["at once", "at once", "at once"], "optB88-vdW": [12.8, "at once", "at once"], "HSE06-D3(BJ)": ["at once", "at once", "at once"], "ωB97M-V": ["at once", "at once", "at once"]}}}, "fastest_reaction_by_r²SCAN+rVV10_at_400_C": {"equation": "Cl* + BuSH → SBu* + HCl", "sort": "condensation of its S–H with the face's Cl", "lengths_at_its_top_Å": {"Cl–Si, parting": 3.03, "H–S, parting": 1.35, "H–Cl, forming": 2.5, "S–Si, forming": 2.57}, "reaction_energy_with_the_by_product_in_the_gas_eV": {"r²SCAN+rVV10": 0.26, "rev-vdW-DF2": 0.22, "optB88-vdW": 0.15, "HSE06-D3(BJ)": 0.15, "ωB97M-V": 0.21, "spread": "0.11 eV (42%)"}, "desorption_barrier_of_the_by_product_eV": {"r²SCAN+rVV10": 0.23, "rev-vdW-DF2": 0.21, "optB88-vdW": 0.27, "HSE06-D3(BJ)": 0.24, "ωB97M-V": 0.21, "spread": "0.06 eV (26%)"}, "vibrations": "calculated", "log10_prefactor_per_second_at_400_C": 10.8}}}, "inhibitor_layers": {"Mo(110)": {"form": "a layer of C₄H₉S from BuSH, held by S–Mo bonds (BuSH → C₄H₉S* + ½ H₂)", "molecules_in_the_cell": 9, "molecules_per_nm2": 5.9, "height_Å": 7.8, "bonds_to_the_face": {"S–Mo": {"for_each_molecule": 3.0, "mean_Å": 2.52}}, "share_of_the_face_hidden_from_above": 1.0, "widest_opening_from_above_Å": 0.0, "widest_opening_with_one_missing_Å": 0.5, "energy_of_adding_the_first_eV": {"r²SCAN+rVV10": -3.02, "rev-vdW-DF2": -2.81, "optB88-vdW": -2.8, "spread": "0.22 eV (7%)"}, "loss_by_heat": {"equation": "C₄H₉S* → C₄H₉* + S*", "doubts": ["Some of these results are doubtful; see the notes after them."], "reaction_energy_eV": {"r²SCAN+rVV10": -0.21, "rev-vdW-DF2": -0.24, "optB88-vdW": -0.14, "spread": "0.10 eV (48%)"}, "vibrations": "calculated and estimated", "notes_on_the_results": {"doubts": ["By r²SCAN+rVV10 at 400 °C its product mostly falls back, so its rate of crossing is an upper limit on its decomposing by this path.", "In C₄H₉S* → C₄H₉* + S* nothing was followed to the gas. Its products were reached by no joined path, and may still lie far above their lowest places. So the molecule may decompose nearly as fast as it crosses that top.", "Its reaction energy is that of a lower form of the product, to which no way was calculated.", "The layer is crowded, in that its weakest molecule gains 0.7 eV less than a lone one in r²SCAN+rVV10. Any one molecule's loss can relieve that, so a fast loss may only thin the layer."]}}, "loss_by_H₂": {"equation": "C₄H₉S* + H₂ → BuSH + H*", "doubts": ["Some of these results are doubtful; see the notes after them."], "reaction_energy_with_the_by_product_in_the_gas_eV": {"r²SCAN+rVV10": 1.88, "rev-vdW-DF2": 1.78, "optB88-vdW": 2.0, "spread": "0.22 eV (12%)"}, "vibrations": "calculated", "log10_rate_per_molecule_per_second": {"r²SCAN+rVV10": [-10.2, -4.6, -2.1], "rev-vdW-DF2": [-7.8, -3.8, -1.6], "optB88-vdW": [-9.7, -5.4, -2.9], "spread": [2.4, 1.6, 1.3]}, "notes_on_the_results": {"doubts": ["Its saddle is that of one stage of the reaction, and wasn't joined to the reactants and the product, so a higher one may lie on the way.", "The saddle relaxes back to a split H₂, whose energy is known only in r²SCAN+rVV10. The other methods' rates shift that by their median difference in 35 like losses on this face.", "This is of H₂'s binding. No bound state of the whole molecule was found.", "The layer is crowded, in that its weakest molecule gains 0.7 eV less than a lone one in r²SCAN+rVV10. Any one molecule's loss can relieve that, so a fast loss may only thin the layer."]}}}, "chlorinated Si₃N₄": {"no_layer": "No layer was built, since by r²SCAN+rVV10 the whole molecule leaves within a second even at 100 °C, and no reaction that was found would leave a lasting product within an hour at 1 kPa and up to 400 °C."}}, "precursor_on_a_full_layer": {"Mo(110)": {"note": "These take the layer as given, though r²SCAN+rVV10 doesn't show it to stay at 250 or 400 or 550 °C.", "doubts": ["Some of these results are doubtful; see the notes after them."], "whole_molecule": {"held_by": "the charge that it has traded with the surface, with no bond or hydrogen bond, going by distances", "shortest_distances_Å": {"its Mo to an inhibitor's H": 2.75}, "height_of_its_Mo_above_the_undisturbed_layer's_highest_heavy_atom_Å": 2.9, "bader_charge_of_the_bound_molecule_e": -0.74, "binding_energy_eV": {"r²SCAN+rVV10": -1.75, "rev-vdW-DF2": -1.33, "optB88-vdW": -1.53, "spread": "0.42 eV (24%)"}, "vibrations": "estimated", "desorption": {"log10_prefactor_per_second_at_400_C": 16.8, "log10_rate_constant_per_second": {"r²SCAN+rVV10": [1.4, 4.8, 7.0], "rev-vdW-DF2": [5.4, 8.0, 9.6], "optB88-vdW": [3.5, 6.5, 8.4], "spread": [4.0, 3.2, 2.6]}}}, "notes_on_the_results": {"doubts": ["The whole precursor binds more strongly once it has entered between the inhibitors, which is listed as a reaction.", "The bound precursor is partly or wholly an ion, with no bond to the face or the layer. Such ions repel, so this binding holds only for about one to a cell, and doesn't show that they would fill the sites. No hybrid checked that transfer of charge, which semilocal functionals tend to overstate."]}}}, "precursor_on_a_layer_with_one_molecule_missing": {"Mo(110)": {"note": "These take the layer as given, though r²SCAN+rVV10 doesn't show it to stay at 250 or 400 or 550 °C.", "doubts": ["Some of these results are doubtful; see the notes after them."], "not_searched": ["The products of scission of its Mo–Cl bond didn't keep their bonds as DFT relaxed them."], "whole_molecule": {"held_by": "the charge that it has traded with the surface, with no bond or hydrogen bond, going by distances", "shortest_distances_Å": {"its Cl to an inhibitor's H": 2.59}, "height_of_its_Mo_above_the_undisturbed_layer's_highest_heavy_atom_Å": 1.5, "bader_charge_of_the_bound_molecule_e": -0.89, "binding_energy_eV": {"r²SCAN+rVV10": -2.23, "rev-vdW-DF2": -1.7, "optB88-vdW": -1.92, "spread": "0.53 eV (24%)"}, "vibrations": "estimated", "desorption": {"log10_prefactor_per_second_at_400_C": 16.8, "log10_rate_constant_per_second": {"r²SCAN+rVV10": [-3.3, 1.2, 4.1], "rev-vdW-DF2": [1.8, 5.2, 7.3], "optB88-vdW": [-0.2, 3.6, 6.0], "spread": [5.1, 4.0, 3.2]}}}, "fastest_reaction_by_r²SCAN+rVV10_at_400_C": {"doubts": ["Some of these results are doubtful; see the notes after them."], "sort": "an attack at the S that anchors the inhibitor, with a ligand going to the face's Mo", "reaction_energy_eV": {"r²SCAN+rVV10": -4.33, "rev-vdW-DF2": -4.27, "optB88-vdW": -4.29, "spread": "0.06 eV (1%)"}, "vibrations": "estimated", "log10_prefactor_per_second_at_400_C": 12.2, "notes_on_the_results": {"doubts": ["A constrained structure stands in for its transition state, so its rate is rough.", "Its top is a structure with the whole precursor held where its way in between the inhibitors was hardest in the learned potential. That top, and so the barrier, are those of getting in between the inhibitors, and not of the change in bonds.", "The surface without what leaves was built afresh from the undisturbed layer, which gave a lower form than the search's own. No path to that form was searched.", "Other bonds changed too, or an inhibitor was pushed up, and the energies include that."]}}, "notes_on_the_results": {"doubts": ["The whole precursor binds more strongly once it has entered between the inhibitors, which is listed as a reaction.", "The bound precursor is partly or wholly an ion, with no bond to the face or the layer. Such ions repel, so this binding holds only for about one to a cell, and doesn't show that they would fill the sites. No hybrid checked that transfer of charge, which semilocal functionals tend to overstate."]}}}, "comparison": {"about": "These are calculated steps on ideal slabs, and no forecast of whether or where a film grows, even where the methods agree. A rule that we built on such steps called 22 of 50 published cases of selective deposition rightly (44%), where always saying “no selectivity” gets 25. What follows comes from the same states as the rates above. The precursor's uptake is how often an empty site gains it for at least a second. Where the bound molecule stays that long, every collision is assumed to count, less any that a calculated saddle before that state turns back. Otherwise it's the collisions times the chance of its likeliest reaction that leaves its central atom there. It has a range where a product can fall back or carry that atom off, or where the whole molecule, if it ignored its neighbours, would fill most sites but leaves within a second, as the further step that uses that state up takes a second or no time. Where r²SCAN+rVV10 has a by-product leave within that second, its calculated exit is the further step, and gives no range. By our own criterion the inhibitor stays where a lone molecule takes the layer's form within 100 s at 100 Pa, and then can't return to the gas within a second. A form that loses an H to a metal, or an acidic one to a bare metallic nitride's N or a metal's adsorbed O (whose hop to the metal is assumed), stays instead unless it's over 0.2 eV uphill in free energy, with that H adsorbed or gone as H₂ at 0.1 Pa, and always where we lack the H's energy. The layer is then taken to be complete, unless heat removes one of its molecules, or takes one over the top of a scission on a metal (other than a β hydrogen's), within a second, which may only thin it, and the precursor then has no rate. Nor has it where a form that wouldn't last crosses such a top, or loses one of two fragments other than H, sooner than it returns to the gas. Otherwise, where no form stays the surface is taken to be clean, though a few molecules may still break there, and where only another form does, whose layer wasn't calculated, the precursor has no rate. A layer is full by our own cut-off on what a further molecule gains, and a missing molecule's site is as it was before the inhibitor came. Further bonds, cross-links and reactions of a molecule's leftover ligands are left out, and only a few sorts of loss were searched. A form that has given off a by-product is assumed not to return, though on a hydroxylated oxide it might, by taking a neighbouring OH's proton.", "the_inhibitor's_fate": {"Mo(110)": {"r²SCAN+rVV10": ["thins or decomposes", "thins or decomposes", "thins or decomposes"], "rev-vdW-DF2": ["thins or decomposes", "thins or decomposes", "thins or decomposes"], "optB88-vdW": ["thins or decomposes", "thins or decomposes", "thins or decomposes"]}, "chlorinated Si₃N₄": {"r²SCAN+rVV10": ["reacts too slowly to stay", "reacts too slowly to stay", "reacts too slowly to stay"], "rev-vdW-DF2": ["reacts too slowly to stay", "reacts too slowly to stay", "reacts too slowly to stay"], "optB88-vdW": ["reacts too slowly to stay", "reacts too slowly to stay", "reacts too slowly to stay"], "HSE06-D3(BJ)": ["reacts too slowly to stay", "reacts too slowly to stay", "reacts too slowly to stay"], "ωB97M-V": ["reacts too slowly to stay", "reacts too slowly to stay", "reacts too slowly to stay"]}}, "at_400_C": {"without the inhibitor": "By r²SCAN+rVV10, on Mo(110) the precursor binds by 6.8 eV and stays, and is assumed to be taken up at every collision, which is an upper limit, as any barrier on its way in is left out. On chlorinated Si₃N₄ the precursor's uptake isn't known here."}}, "run_times": {"about": "Measured hours of all the calculations that this pair draws on, most of which other records share. A card is a GPU.", "programs": ["dft", "dft", "PET-MAD-S 1.6.0", "simple-dftd3 1.7"], "r²SCAN+rVV10": {"core_hours": 2061.82}, "rev-vdW-DF2": {"core_hours": 307.74}, "optB88-vdW": {"core_hours": 260.85}, "HSE06-D3(BJ)": {"core_hours": 73.43}, "ωB97M-V": {"core_hours": 24.25}, "searches, and other runs": {"core_hours": 686.08, "card_hours": 0.25}}}